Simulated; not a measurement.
{"formula": "ScSiTe3", "space_group": "P-31m", "property": "dielectric response", "method": {"name": "r²SCAN perturbation theory for the field, and r²SCAN+rVV10 finite displacements for the vibrations, at 0 K", "program": "dft", "known_error": "In our tests against measurements, in r²SCAN, electronic permittivities over 5, in transition metals' compounds, were typically 16% too high (12 crystals), and static ones under 20 in those compounds were 13% off (10, mostly measured at room temperature)."}, "notes": ["In our tests on crystals that have gaps under 1.5 eV and no Pb or Bi, the electronic permittivity was up to 40% off.", "The indices and the reflectance, at normal incidence, hold well below the gap and above the vibrations, and the polarisability is by Clausius and Mossotti's relation. A single permittivity is a mean over directions, and the single index and the reflectance follow from the mean electronic permittivity. The principal indices are listed lowest first, and the birefringence is their spread.", "Tensors have x along a and y in the plane of a and b, and a Born tensor is that of the atom at its site's listed position, with a row for each direction of the field.", "The listed frequencies are harmonic, at Γ and transverse, with each degenerate set given once. Stability away from Γ wasn't calculated.", "The values leave out spin–orbit coupling.", "The remaining notes are on the crystal's structure and ground state.", "Without spin–orbit coupling, a narrow gap in r²SCAN+rVV10 of a compound of Sb, Te, Hg or Tl can be too wide as well as too narrow.", "With spin–orbit coupling a gap in r²SCAN+rVV10 is usually too narrow, so it needn't be nearer the real one than the gap without."], "structure": {"cell": {"a": 7.023, "c": 7.161}, "sites": [["Sc", "2c", "1/3", "2/3", 0], ["Si", "2e", 0, 0, 0.1596], ["Te", "6k", 0.3433, 0, 0.2591]], "relaxed_in": "r²SCAN+rVV10", "starting_structure": "a guess, made by putting other elements into another crystal's structure, and relaxing or resizing it with learned potentials"}, "values": {"static_permittivity": 12.7, "electronic_permittivity": 9.35, "ionic_permittivity": 3.37, "refractive_index": 3.06, "principal_refractive_indices": [2.585, 3.268, 3.268], "birefringence": 0.684, "reflectance_below_the_gap": 0.257, "electronic_polarisability_Å3_per_formula_unit": 26.9, "static_permittivity_tensor": [[15.6, 0, 0], [0, 15.6, 0], [0, 0, 6.99]], "electronic_permittivity_tensor": [[10.7, 0, 0], [0, 10.7, 0], [0, 0, 6.68]], "born_charges_e": [{"site": "Sc", "mean": 3.05, "tensor": [[3.82, 0, 0], [0, 3.82, 0], [0, 0, 1.5]]}, {"site": "Si", "mean": 1.87, "tensor": [[2.62, 0, 0], [0, 2.62, 0], [0, 0, 0.37]]}, {"site": "Te", "mean": -1.64, "tensor": [[-2.18, 0, 0.57], [0, -2.11, 0], [0.13, 0, -0.62]]}], "infrared_active_frequencies_cm-1": [75, 93, 110, 183, 210, 264, 357], "permittivity_that_each_adds": [0.05, 0.0, 0.0, 2.8, 0.01, 0.09, 0.41], "other_optical_frequencies_cm-1": [58, 81, 82, 102, 108, 114, 148, 185, 205, 356, 518], "highest_polar_longitudinal_frequency_cm-1": 369}, "ground_state": {"method": "r²SCAN+rVV10", "program": "dft", "energy_above_hull_meV_per_atom": 0, "magnetic_order": "none"}, "notes_on_the_results": {"notes": ["Of the 3.37 that the ions add to the mean permittivity, 2.80 comes from the vibration at 183 cm⁻¹ (kinetic energy 85% Sc and 15% Te) and 0.41 from that at 357 cm⁻¹ (87% Si and 12% Te). The polar vibrations' mean frequency, weighted by what each adds and taken over inverse squares, is 193 cm⁻¹. That leaves out those under 183 cm⁻¹, which together add only 0.05.", "The lowest optical vibration's kinetic energy is 87% Te and 13% Sc, and the highest one's 99% Si.", "The structure's symmetry forbids piezoelectricity."]}, "run_times": {"this_property": ["r²SCAN+rVV10 finite-difference Γ-point phonons with their ground state (10 atoms, 81 k-points): 3.4 min on 16 vCPUs (AMD EPYC).", "r²SCAN DFPT permittivity and Born charges with their ground state (10 atoms, 81 k-points, 160-point k-mesh for the field's response in a reduced basis): 4.2 min on 16 vCPUs (AMD EPYC).", "Together these used 2.0 vCPU-hours."]}}